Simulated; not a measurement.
{"formula": "SrAgScSe3", "space_group": "P2_1/m", "property": "phonon spectrum", "method": {"name": "harmonic phonons by finite displacements in r²SCAN", "program": "The DFT code for the forces and phonopy 4.13 for the interpolation, with our own scripts for the force constants and sums", "known_error": "In our tests of r²SCAN on insulators without moments, the highest optical frequency at Γ, without any longitudinal shift, was typically 1.3% from the measured one (91 crystals) and the entropy at 298 K 1.2% (62), with nine in ten within about 6 and 4%, but one soft polar mode was 30% too low."}, "notes": ["The force constants are from frozen waves at 8 distinct wavevectors, on a superlattice that is at least 8 Å across.", "The LO–TO splitting is from Born charges and ε∞ found by perturbation theory with r²SCAN.", "The optical frequencies at Γ are without the shift of the longitudinal modes.", "On a superlattice under 10 Å across the displacements may be off by 5% or more, since it has few of the long waves on which they rest.", "The sums over the modes are given whether or not the crystal survives to each temperature, and leave out anharmonicity and thermal expansion.", "An instability between the calculated wavevectors could be missed, as could a weak one to a uniform strain.", "The Debye temperature is that of a Debye spectrum with the same mean frequency, and can lie far from the usual one, which rests on the sound waves.", "The dispersion's lines are in the reciprocal axes of the conventional cell, and run from Γ up to the wave that doubles the primitive cell. A point with * is interpolated, which is least sure for the lowest branches, and can make a real mode imaginary. At ζ = 0 the longitudinal modes have their shift for that direction. On a superlattice under 10 Å across, a low mode with * can be off by half or more, as one was in our test of HfVGe.", "Wavevectors q are in the reciprocal axes of the conventional cell.", "The remaining notes are on the crystal's structure and ground state.", "r²SCAN puts Cu's and Ag's filled d levels too high, so such a compound's gap is typically 0.6 to 1.1 eV too narrow, and can close."], "values": {"has_imaginary_modes": false, "highest_frequency_cm-1": 272, "optical_frequencies_at_gamma_cm-1": [44, 53, 54, 61, 70, 77, 88, 90, 95, 104, 107, 109, 120, 121, 123, 129, 129, 130, 134, 135, 151, 154, 160, 163, 164, 165, 171, 176, 184, 208, 211, 245, 250], "highest_longitudinal_frequency_at_gamma_cm-1": 270, "frequencies_at_zone_boundary_cm-1": {"q = (1/2, 0, 1/2)": [21, 40, 47, 51, 66, 67, 67, 72, 81, 81, 82, 101, 101, 102, 111, 112, 121, 129, 130, 131, 131, 133, 138, 148, 151, 161, 162, 163, 164, 172, 182, 192, 204, 216, 254, 272], "q = (0, 0, 1/2)": [29, 34, 37, 41, 56, 57, 63, 70, 76, 84, 86, 91, 105, 107, 110, 118, 121, 122, 128, 130, 135, 139, 140, 149, 150, 161, 163, 164, 169, 171, 175, 187, 224, 237, 248, 259], "q = (1/2, 0, 0)": [36, 40, 41, 46, 60, 68, 70, 74, 78, 80, 90, 91, 100, 105, 107, 111, 120, 125, 129, 130, 130, 140, 143, 152, 154, 161, 162, 164, 165, 174, 180, 184, 206, 233, 248, 266], "q = (0, 1/2, 0)": [38, 38, 60, 60, 70, 70, 87, 87, 98, 98, 101, 101, 109, 109, 119, 119, 121, 121, 135, 135, 150, 150, 158, 158, 162, 162, 173, 173, 176, 176, 180, 180, 200, 200, 237, 237], "q = (0, 1/2, 1/2)": [39, 39, 59, 59, 70, 70, 86, 86, 98, 98, 101, 101, 113, 113, 117, 117, 124, 124, 130, 130, 152, 152, 159, 159, 161, 161, 170, 170, 176, 176, 178, 178, 199, 199, 244, 244], "q = (1/2, 1/2, 0)": [40, 40, 59, 59, 68, 68, 90, 90, 94, 94, 103, 103, 116, 116, 123, 123, 125, 125, 139, 139, 147, 147, 156, 156, 160, 160, 171, 171, 176, 176, 180, 180, 196, 196, 234, 234], "q = (1/2, 1/2, 1/2)": [40, 40, 57, 57, 71, 71, 92, 92, 95, 95, 101, 101, 116, 116, 120, 120, 128, 128, 132, 132, 150, 150, 155, 155, 162, 162, 172, 172, 175, 175, 180, 180, 200, 200, 233, 233]}, "dispersion_cm-1": {"(ζ, 0, 0)": {"ζ = 0": [0, 0, 0, 44, 53, 54, 61, 70, 78, 88, 90, 98, 104, 107, 109, 120, 121, 129, 129, 130, 134, 135, 149, 151, 157, 160, 164, 165, 165, 171, 176, 184, 211, 229, 245, 263], "ζ = 1/4*": [23, 27, 29, 47, 55, 56, 71, 74, 74, 85, 89, 96, 100, 103, 109, 117, 124, 126, 127, 130, 135, 137, 145, 153, 154, 160, 163, 164, 164, 173, 177, 185, 208, 231, 247, 265], "ζ = 1/2": [36, 40, 41, 46, 60, 68, 70, 74, 78, 80, 90, 91, 100, 105, 107, 111, 120, 125, 129, 130, 130, 140, 143, 152, 154, 161, 162, 164, 165, 174, 180, 184, 206, 233, 248, 266]}, "(0, ζ, 0)": {"ζ = 0": [0, 0, 0, 44, 53, 55, 61, 70, 77, 88, 90, 95, 106, 107, 109, 120, 123, 123, 129, 129, 130, 135, 136, 151, 154, 160, 163, 165, 171, 176, 184, 208, 211, 245, 248, 250], "ζ = 1/4*": [38, 43, 44, 57, 60, 68, 74, 82, 86, 96, 99, 101, 108, 110, 114, 116, 118, 124, 130, 133, 138, 146, 151, 154, 158, 160, 164, 166, 178, 179, 186, 197, 207, 217, 226, 251], "ζ = 1/2": [38, 38, 60, 60, 70, 70, 87, 87, 98, 98, 101, 101, 109, 109, 119, 119, 121, 121, 135, 135, 150, 150, 158, 158, 162, 162, 173, 173, 176, 176, 180, 180, 200, 200, 237, 237]}, "(0, 0, ζ)": {"ζ = 0": [0, 0, 0, 44, 53, 54, 61, 70, 77, 88, 90, 103, 104, 107, 109, 120, 121, 123, 129, 130, 134, 135, 142, 151, 157, 160, 164, 165, 171, 171, 177, 184, 211, 238, 245, 267], "ζ = 1/4*": [19, 21, 36, 40, 51, 55, 61, 70, 77, 86, 87, 102, 105, 107, 108, 119, 121, 122, 129, 130, 135, 136, 142, 150, 153, 161, 164, 164, 169, 171, 175, 186, 217, 238, 246, 263], "ζ = 1/2": [29, 34, 37, 41, 56, 57, 63, 70, 76, 84, 86, 91, 105, 107, 110, 118, 121, 122, 128, 130, 135, 139, 140, 149, 150, 161, 163, 164, 169, 171, 175, 187, 224, 237, 248, 259]}}, "density_of_states": {"bin_width_cm-1": 20, "percent_of_modes": [0, 4, 9, 8, 11, 13, 14, 11, 14, 7, 3, 4, 3, 0]}, "mean_frequency_cm-1": 130, "mean_frequency_by_element_cm-1": {"Ag": 93, "Sr": 101, "Sc": 184, "Se": 133}, "debye_temperature_of_the_mean_frequency_K": 249, "widest_gap_cm-1": 0, "zero_point_energy_meV_per_atom": 24.1, "vibrational_free_energy_meV_per_atom": {"50 K": 23, "100 K": 18, "200 K": -7, "298 K": -43, "600 K": -197, "1000 K": -461}, "vibrational_entropy_J_per_K_mol_atoms": {"50 K": 5.7, "100 K": 15.7, "200 K": 30.3, "298 K": 39.7, "600 K": 56.8, "1000 K": 69.5}, "isochoric_heat_capacity_J_per_K_mol_atoms": {"50 K": 10.1, "100 K": 18.5, "200 K": 23.0, "298 K": 24.0, "600 K": 24.7, "1000 K": 24.9}, "isochoric_specific_heat_at_298_K_J_per_g_K": 0.302, "mean_on_site_force_constant_N_per_m": {"Ag": 72, "Sr": 58, "Sc": 97, "Se": 92}, "rms_displacement_along_one_axis_at_298_K_Å": {"Ag": 0.139, "Sr": 0.113, "Sc": 0.097, "Se": 0.1}, "rms_displacement_along_one_axis_at_0_K_Å": {"Ag": 0.048, "Sr": 0.047, "Sc": 0.049, "Se": 0.044}, "rms_displacement_by_axis_at_298_K_Å": {"Ag": {"a": 0.164, "b": 0.131, "c": 0.117}, "Sr": {"a": 0.114, "b": 0.093, "c": 0.119}, "Sc": {"a": 0.099, "b": 0.094, "c": 0.1}, "Se": {"a": 0.106, "b": 0.094, "c": 0.097}}}, "structure": {"cell": {"a": 8.125, "b": 4.069, "c": 9.232, "beta": 105.75}, "sites": [["Ag", "2e", 0.0919, 0.25, 0.089], ["Sr", "2e", 0.212, 0.25, 0.7521], ["Sc", "2e", 0.6774, 0.25, 0.6604], ["Se", "2e", 0.1021, 0.25, 0.3728], ["Se", "2e", 0.5551, 0.25, 0.3545], ["Se", "2e", 0.7231, 0.25, 0.9675]], "relaxed_in": "r²SCAN", "starting_structure": "a calculated one from the Alexandria database"}, "ground_state": {"method": "r²SCAN", "program": "dft", "energy_above_hull_meV_per_atom": 18, "magnetic_order": "none"}, "notes_on_the_results": {"notes": ["The zone's boundary is listed only where a wave doubles the cell. The softest mode there has 48% of its kinetic energy on Se and 36% on Ag.", "The spectrum has no gap wider than 6 cm⁻¹."]}, "run_times": {"this_property": ["r²SCAN single point, 97 runs: from 15 s (12 atoms, 192 k-points) to 99 s (24 atoms, 96 k-points) on 16 vCPUs, summing to 84 min.", "r²SCAN DFPT permittivity and Born charges with their ground state (12 atoms, 80 k-points, further k-points of its own for the field's response): 90 s on 16 vCPUs (AMD EPYC).", "phonopy, phonon spectrum and thermal properties from given force constants (12 atoms): 3 s on 4 vCPUs (AMD EPYC).", "phonopy, phonon density of states from given force constants (12 atoms): 2 s on 4 vCPUs (AMD EPYC).", "phonopy, phonon dispersion from given force constants (12 atoms): 2 s on 4 vCPUs (AMD EPYC).", "Together these used 23 vCPU-hours."]}}